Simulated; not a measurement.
{"formula": "Sr2InNbO6", "space_group": "P2_1/c", "property": "point defect", "of": {"defect": "In on Sr's site"}, "method": {"name": "r²SCAN supercell at one k-point, searched from several starting structures in PBEsol, relaxed in VASP, given its energies by single points in our DFT code, corrected for its size, and set against HSE06's band edges", "program": "VASP 6.6.1 for the supercells' structures, with our DFT code for their energies, our DFT code for the band edges and the permittivity, and pydefect 0.10.1 for the correction", "known_error": "This sort of defect wasn't checked systematically, but donors' levels deeper than 0.1 eV were 0.4 eV from measured ones on average, and anion vacancies' 0.6 eV; formation energies were 0.5 eV off for Schottky and Frenkel pairs, nearly all in halides, and a like calculation of neutral oxygen vacancies was 0.8 eV off. All those tests but the oxygen vacancies' had VASP's energies for the supercells, and not our DFT code's. The cells weren't relaxed again in our DFT code, which would usually change the energies only slightly. A capture's relaxation and emission peak are more sensitive to that."}, "notes": ["Charges from +1 to −1 were calculated, in a supercell of 80 atoms whose images lie 11.5 Å apart. There, at one mean-value k-point, away from Γ, VASP relaxed twelve defect structures with PBEsol, and then, with r²SCAN, the best at each charge that the defect held. A relaxation stops, often at its first step in the second functional, once it is predicted to gain under 4 meV more in the first or 8 meV in the second, and that gain is counted. One that runs out of steps may have up to 50 meV left. The size correction (after Kumagai and Oba) uses a static permittivity of 23 to 26 by axis.", "Only the nearest neighbours are listed, so longer bonds may be left out. In such a compound of Nb, HSE06's gap may be too wide as well as too narrow, and the levels' depths err with it. The edges' error also passes into the formation energies of charged states, and of those with a shallow or localised carrier.", "The remaining notes are on the crystal's structure and ground state.", "In a wide-gap oxide of Ti, V, Nb, Ta, Mo or W, the gap in r²SCAN is typically 0 to 15% below the measured edge of absorption, by our tests."], "caution": "The crystal's structure or ground state is in some doubt; see the notes after the results.", "values": {"host_band_gap_eV": 5.28, "stable_charges": [1, -1], "transition_levels": [{"charges": "+1/-1", "above_valence_band_eV": 3.5, "below_conduction_band_eV": 1.77}], "formation_energy_with_fermi_level_at_valence_band_top_eV": {"+1": -1.99, "0": 1.83, "-1": 5.01}, "formation_energy_with_fermi_level_in_mid_gap_eV": 0.64, "growth_for_these_energies": {"favours_the_defect": "most", "chemical_potentials_from_elements_at_0_K_eV": {"In": -0.03, "Sr": -3.69}, "in_equilibrium_with": ["solid InO from Alexandria", "solid In₂O₃ from the Materials Project", "solid Sr₂Nb₂O₇ from the Materials Project"]}, "opposite_growth": {"chemical_potentials_from_elements_at_0_K_eV": {"In": -3.41, "Sr": -4.85}, "in_equilibrium_with": ["O₂ gas at 1000 K and 1 bar", "solid Sr₆Nb₂O₁₁ from Alexandria"], "adds_to_formation_energy_eV": 2.22}, "capture_of_a_carrier": {"charge_before": -1, "captures": "hole", "zero_phonon_line_eV": 3.18, "relaxation_energy_eV": 1.14, "mean_phonon_energy_meV": 43, "huang_rhys_factor": 26.3, "classical_barrier_to_nonradiative_capture_eV": 0.92, "emission_peak_if_radiative_eV": 2.05, "emission_width_at_300_K_eV": 0.63}}, "structure": {"cell": {"a": 5.734, "b": 5.769, "c": 9.947, "beta": 125.29}, "sites": [["Sr", "4e", 0.2435, 0.0303, 0.7496], ["In", "2a", 0, 0, 0], ["Nb", "2d", 0.5, 0, 0.5], ["O", "4e", 0.1909, 0.206, 0.4646], ["O", "4e", 0.2579, 0.7257, 0.4623], ["O", "4e", 0.33, 0.0162, 0.2605]], "relaxed_in": "r²SCAN", "starting_structure": "a measured one from the Crystallography Open Database"}, "ground_state": {"method": "r²SCAN", "program": "our DFT code", "energy_above_hull_meV_per_atom": 0, "magnetic_order": "none"}, "notes_on_the_results": {"notes": ["Aligned by the mean electrostatic potential, HSE06's valence-band top lies 0.75 eV below r²SCAN's, and its conduction-band bottom 0.35 eV above r²SCAN's, whose gap is 4.18 eV with the supercell's settings. Unless it is said below, a deep level stays put while those edges move, so its depth changes by that edge's shift.", "The formation energies and levels are from single points in our DFT code with r²SCAN, at the same k-point, on the structures that VASP relaxed: the perfect cell's and the defect's at charges of +1, 0 and −1. The elements' energies are our DFT code's too, as the chemical potentials are. The structures, the spins, the orbitals that decide which states count and the relaxation that follows a capture are VASP's. So are r²SCAN's own gap and band edges above, and the energy by which the perfect crystal traps a carrier, which therefore compares only roughly with the energies here.", "The level (+1/−1) takes more than one electron at once (negative U), and there the charge 0 lies 0.32 eV higher.", "At a charge of +1, it has 6 O at 2.12 to 2.95 Å, where Sr had 8 O at 2.52 to 2.86 Å (of which 2 O are now 3.10 to 3.13 Å away). At a charge of −1, it has 9 O at 2.57 to 3.11 Å, where Sr had 9 O at 2.52 to 3.18 Å.", "At a charge of −1 the defect can capture a hole from the valence-band top, which frees 3.18 eV. The atoms then move, by 2.9 amu^½ Å in mass-weighted distance, and give 1.14 eV to phonons, so the emission peaks at 2.05 eV. Of that relaxation, 0.37 eV is the correction for the cell's size, mostly for the ions' polarisation beyond it. The motion and its forces are only those within the cell. By the forces that set off that motion, the phonons' mean energy is 43 meV, and so the Huang–Rhys factor is 26. That makes the band 0.52 eV wide at half its height in the cold, and 0.63 eV at 300 K. The two states' parabolas cross 0.92 eV up, which is the classical barrier to capture without light. Any error in HSE06's gap passes into these energies. This capture is at the level (0/−1), 3.18 eV above the valence-band top and 2.09 eV below the conduction-band bottom. That isn't among the levels above, since the state at a charge of 0 misses being stable by 0.32 eV where it comes nearest. In that state, with one unpaired electron and 46% of the atoms' spin on one In, it has 6 O at 2.28 to 2.99 Å, where Sr had 8 O at 2.52 to 2.86 Å (of which 2 O are now 3.05 Å away). Stiff modes rule the phonons' mean energy, so the Huang–Rhys factor is a lower bound. The hole is taken from its band's edge, though by this method it first traps itself in this crystal, by 0.59 eV, which would lower the zero-phonon line by as much. In our tests in GaN, this method's emission peaks were 0.15 to 0.9 eV too low.", "O₂ is taken as no richer than at 1000 K and 1 bar, and all else is at 0 K. With the Fermi level less than 1.99 eV above the valence-band top, or less than 0.26 eV below the conduction-band bottom, its energy is below zero, so it would form until it had pushed the Fermi level back.", "The remaining notes are on the crystal's structure and ground state.", "Learned potentials relaxed some other structures of this formula and put them higher, and DFT didn't calculate them, so one may still be lower."]}, "run_times": {"this_property": ["Our DFT code, r²SCAN single point, 5 runs: from 15 s (20 atoms, 36 k-points) to 2.1 min (80 atoms, 1 k-point, spin-polarised) on 4 vCPUs, summing to 5.0 min.", "Our DFT code, HSE06 single point with band energies (20 atoms, 24 k-points, bands at 5 k-points): 77 s on 16 vCPUs (AMD EPYC).", "Our DFT code, r²SCAN single point with band energies (20 atoms, 64 k-points, bands at 4 k-points): 15 s on 4 vCPUs (AMD EPYC).", "Our DFT code, r²SCAN DFPT Γ-point phonons, permittivity and Born charges with their ground state (20 atoms, 36 k-points, further k-points of its own for the field's response): 1.8 min on 16 vCPUs (Intel Xeon).", "pydefect, finite-size charge corrections, 11 runs: 2 to 3 s each on 4 vCPUs (AMD EPYC), summing to 32 s.", "Its runs, timed or not, include those on the perfect crystal, and any on an element, but not those behind its hull of competing phases."]}}